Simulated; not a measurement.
{"formula": "Nb3Se2S4", "space_group": "P3m1", "property": "a calculation that gave no result", "of": {"calculation": "magnetocrystalline anisotropy", "settings": {"functional": "r2SCAN", "self-consistent": false}}, "method": {"name": "magnetocrystalline anisotropy, for the crystal as relaxed in r²SCAN+rVV10", "program": "dft"}, "notes": ["The remaining notes are on the crystal's structure and ground state.", "r²SCAN+rVV10 can give a metal moments that are too large, or that the real one lacks, and can choose the wrong order."], "caution": "The crystal's structure or ground state is in some doubt; see the notes after the results.", "structure": {"cell": {"a": 3.384, "c": 19.312}, "sites": [["Nb", "1a", 0, 0, 0], ["Nb", "1a", 0, 0, 0.3546], ["Nb", "1b", "1/3", "2/3", 0.6712], ["Se", "1b", "1/3", "2/3", 0.0879], ["Se", "1b", "1/3", "2/3", 0.9121], ["S", "1a", 0, 0, 0.5912], ["S", "1a", 0, 0, 0.7515], ["S", "1b", "1/3", "2/3", 0.2744], ["S", "1b", "1/3", "2/3", 0.4346]], "relaxed_in": "r²SCAN+rVV10", "starting_structure": "a calculated one from the Alexandria database"}, "ground_state": {"method": "r²SCAN+rVV10", "program": "dft", "energy_above_hull_meV_per_atom": 31, "magnetic_order": "ferromagnetic", "kind_of_order_is_decided_in_this_method": false}, "notes_on_the_results": {"notes": ["The anisotropy is not settled, since the spins' response to spin–orbit coupling could not be solved.", "The remaining notes are on the crystal's structure and ground state.", "The magnetic order is undecided, since the lowest states are too close to rank with confidence."]}, "run_times": {"this_calculation": ["r²SCAN single point with force-theorem magnetic anisotropy, stopped by an error (9 atoms, 242 k-points, spin-polarised): 42 s on 16 vCPUs (AMD EPYC)."]}}